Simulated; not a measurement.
{"formula": "CsRbBr2", "space_group": "P4/mmm", "property": "spin–orbit splittings at the band edges", "method": {"name": "r²SCAN with spin–orbit coupling", "program": "dft", "known_error": "In our tests on 11 semiconductors with no atom heavier than tellurium, r²SCAN's split-off energies were typically 5% under the measured ones (in Carrier and Wei, arXiv:cond-mat/0403409), while its gaps are usually too narrow, and its spin splittings have had only one test against measurement (Sakano et al., arXiv:1205.3005)."}, "notes": ["The bands, and so the gap, were made self-consistent with spin–orbit coupling, with no atom moved.", "The crystal has an inversion, which with time reversal keeps every level twofold, so no band's spins are split.", "The remaining notes are on the crystal's structure and ground state.", "The gap of a halide in r²SCAN+rVV10 is typically 25 to 35% too narrow, by our tests."], "values": {"r²SCAN_gap_without_the_coupling_eV": 5.18, "r²SCAN_gap_with_the_coupling_eV": 5.07, "valence_top_at": "Γ", "conduction_bottom_at": "Γ", "valence_spin_splitting_meV": 0, "valence_spin_splitting_coefficient_α_eV_Å": 0, "conduction_spin_splitting_meV": 0, "conduction_spin_splitting_coefficient_α_eV_Å": 0}, "structure": {"cell": {"a": 4.164, "c": 8.363}, "sites": [["Cs", "1a", 0, 0, 0], ["Rb", "1b", 0, 0, 0.5], ["Br", "2h", 0.5, 0.5, 0.261]], "relaxed_in": "r²SCAN+rVV10", "starting_structure": "a calculated one from the Alexandria database"}, "ground_state": {"method": "r²SCAN+rVV10", "program": "dft", "energy_above_hull_meV_per_atom": 4, "magnetic_order": "none"}, "notes_on_the_results": {"notes": ["Without the coupling, the valence edge at X has three levels within 234 meV. With it, the second pair of levels there lies 117 meV lower than the first, and the third 404 meV lower. The closest fit to one threefold level has a split-off energy of 306 meV. That doesn't count as a value, since the fit misses one of the levels by 33 meV.", "Without the coupling, the conduction edge isn't a threefold level that lies clear of the other bands, so it gets no split-off energy."]}, "run_times": {"this_property": ["r²SCAN single point, 2 runs (4 atoms): 4 s (64 k-points) and 7 s (294 k-points) on 4 vCPUs (Intel Xeon).", "r²SCAN single point with band energies, 2 runs (4 atoms, 64 k-points): 6 s (bands at 10 k-points) and 9 s (bands at 64 k-points) on 4 vCPUs (Intel Xeon).", "r²SCAN+SOC single point with band energies (4 atoms, 64 k-points, with a search for the band edges over many further k-points): 6 s on 16 vCPUs (Intel Xeon).", "Together these used 3.3 vCPU-minutes."]}}